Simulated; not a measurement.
{"formula": "Mg2PdCuGa4", "space_group": "Amm2", "property": "relaxed structure and formation energy", "method": {"name": "r²SCAN", "program": "dft", "known_error": "On alloys and other crystals with few anions or none in our tests, it missed measured formation enthalpies by 0.05 eV per atom and volumes by 1.5% on average. Its competing phases and elements may have used one too. Put on one zero, their energies agreed within 0.13 meV per atom in nine of ten, but about one magnetic run in fifty ended in another state."}, "notes": ["A learned potential took the relaxation's first steps, and DFT finished it. No distortion of lower symmetry was looked for, except any that an order of spins or orbitals brings, so the crystal may be unstable against one.", "The hull is built from a list of measured and predicted phases of these elements, in the same method. Most of those were relaxed by a learned potential and then loosely by DFT, which in a few left the potential's cell as it was.", "In our tests the cohesive energies of 22 transition metals missed by 0.4 eV per atom on average, and a compound carries its elements' errors in proportion.", "The states at the Fermi level are averaged over about 0.1 eV.", "A label such as Mg1 counts that element's sites, in the structure's order.", "Our list of phases has no other structure of this formula, so none was compared."], "values": {"formation_energy_eV_per_atom": -0.338, "energy_above_hull_meV_per_atom": 0, "cohesive_energy_eV_per_atom": 3.18, "band_gap_eV": 0.0, "states_at_fermi_level_per_eV_per_atom": 0.23, "unenhanced_sommerfeld_coefficient_mJ_per_K2_per_mol_of_atoms": 0.55, "density_g_per_cm3": 6.3, "volume_Å3_per_atom": 16.39, "magnetic_order": "none", "dimensions_of_bonding": 3, "is_polar": true, "nearest_neighbours_Å": {"Cu–Ga": 2.5, "Pd–Ga": 2.56, "Mg–Cu": 2.66, "Mg–Pd": 2.68}, "neighbours": {"Mg1": "3 Pd (1 at 2.68 and 2 at 2.82 Å) and 10 Ga (4 at 3.02, 2 at 3.04 and 4 at 3.15 Å)", "Mg2": "3 Cu (1 at 2.66 and 2 at 2.83 Å) and 10 Ga (4 at 2.96, 2 at 3.01 and 4 at 3.10 Å)", "Pd": "6 Ga (2 at 2.56 and 4 at 2.57 Å) and 3 Mg (1 at 2.68 and 2 at 2.82 Å)", "Cu": "6 Ga (2 at 2.50 and 4 at 2.53 Å) and 3 Mg (1 at 2.66 and 2 at 2.83 Å)", "Ga1": "1 Cu at 2.50 Å, 2 Pd at 2.57 Å, 4 Ga (1 at 2.64, 1 at 2.82 and 2 at 3.02 Å) and 5 Mg (2 at 2.96, 1 at 3.04 and 2 at 3.15 Å)", "Ga2": "2 Cu at 2.53 Å, 1 Pd at 2.56 Å, 4 Ga (1 at 2.64, 1 at 2.66 and 2 at 3.02 Å) and 5 Mg (1 at 3.01, 2 at 3.02 and 2 at 3.10 Å)"}, "shortest_distances_of_other_pairs_Å": {"Mg–Mg": 3.74}, "lowest_mixture_of_other_formulas": [{"formula": "MgCuGa2", "space_group": "Cmcm", "share_of_atoms": 0.5, "formation_energy_eV_per_atom": -0.187, "structure_is_by_analogy": true}, {"formula": "MgPdGa2", "space_group": "Cmcm", "share_of_atoms": 0.5, "formation_energy_eV_per_atom": -0.476, "structure_is_from": "OQMD"}], "energy_above_that_mixture_meV_per_atom": -6}, "structure": {"cell": {"a": 6.973, "b": 4.051, "c": 9.286}, "sites": [["Mg", "2a", 0, 0, 0], ["Mg", "2b", 0.5, 0, 0.1461], ["Pd", "2a", 0, 0, 0.2884], ["Cu", "2b", 0.5, 0, 0.8596], ["Ga", "4c", 0.2024, 0, 0.7099], ["Ga", "4c", 0.3094, 0, 0.4373]], "relaxed_in": "r²SCAN", "before_relaxation": {"source": "a calculated one from the Open Quantum Materials Database", "space_group": "Amm2", "cell": {"a": 7.193, "b": 4.04, "c": 9.299}, "sites": [["Mg", "2a", 0, 0, 0], ["Mg", "2b", 0.5, 0, 0.1385], ["Pd", "2a", 0, 0, 0.2877], ["Cu", "2b", 0.5, 0, 0.8529], ["Ga", "4c", 0.2038, 0, 0.7072], ["Ga", "4c", 0.3084, 0, 0.4331]]}}, "notes_on_the_results": {"notes": ["The formation energy is relative to hcp Mg, fcc Pd (ferromagnetic in r²SCAN, unlike the real metal; the moments lower it by about 10 meV per atom), fcc Cu and α-Ga.", "No moments survive from a start with parallel spins."]}, "run_times": {"relaxation_and_ground_state": ["The learned potential PET-MAD, first guess at the structure, which DFT may not use (8 atoms): 12 s on 4 vCPUs (AMD EPYC).", "r²SCAN single point, 4 runs (8 atoms): from 11 s (72 k-points, spin-polarised) to 28 s (800 k-points) on 4 vCPUs (AMD EPYC), summing to 72 s.", "r²SCAN relaxation, 2 runs (8 atoms): 19 s (800 k-points, 4 steps) and 38 s (288 k-points, 5 steps) on 16 vCPUs.", "r²SCAN single point with band energies (8 atoms, 400 k-points, bands at 295 k-points): 16 s on 16 vCPUs (AMD EPYC).", "Together these used 25 vCPU-minutes."]}}